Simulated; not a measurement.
{"formula": "Ba2Ag2TeSF2", "space_group": "P4mm", "property": "Seebeck coefficient against doping and temperature", "of": {"carriers": "electrons"}, "method": {"name": "Boltzmann equation at a constant relaxation time, on r²SCAN's bands with spin–orbit coupling", "program": "The DFT code and BoltzTraP2 26.3.1", "known_error": "In our only tests with gaps over 1 eV in r²SCAN, on three oxides and TiCoSb, whose gaps reach 2.2 eV, it fell short of all 14 measured coefficients, typically by a third. Our checks add no k-points between the lines that a note describes, so a value can occasionally be off by several times what they show, above all where many bands cross near an edge, as in a supercell."}, "notes": ["Each mass is that of one parabolic band with as many electrons and the same conductivity or Seebeck coefficient.", "The values without an axis are for grains of all orientations side by side.", "While one sign of carrier conducts, the coefficient depends on how the relaxation time changes with energy, and not on its length. The second set of values has scattering in proportion to the density of states, which in doped crystals missed measurements by more, nearly always falling short, and sometimes had the wrong sign.", "The highest power factor is sought among the dopings of 10¹⁷ to 10²¹ per cm³ that give the coefficient the carriers' own sign, and leave the Fermi level within 0.5 eV of the gap.", "Doping only moves the Fermi level in the static crystal's bands, which is crude at 10²¹ per cm³. Phonon drag and polarons are left out, and whether the crystal can be so doped or so heated isn't calculated.", "The remaining notes are on the crystal's structure and ground state.", "r²SCAN puts Cu's and Ag's filled d levels too high, so such a compound's gap is typically 0.6 to 1.1 eV too narrow, and can close.", "With spin–orbit coupling a gap in r²SCAN is usually too narrow, so it needn't be nearer the real one than the gap without."], "caution": "Some of these results are doubtful; see the notes after them.", "values": {"net_doping_per_cm3": [1e+18, 1e+19, 1e+20, 1e+21], "seebeck_coefficient_microvolt_per_K": {"300 K": [-366, -180, -54, null], "600 K": [-459, -265, -103, null], "900 K": [-515, -320, -143, null]}, "seebeck_coefficient_with_scattering_by_density_of_states_microvolt_per_K": {"300 K": [-317, -135, -23, null], "600 K": [-402, -209, -52, null], "900 K": [-453, -257, -81, null]}, "seebeck_coefficient_by_axis_microvolt_per_K": {"a": {"300 K": [-366, -179, -54, null], "600 K": [-458, -265, -104, null], "900 K": [-517, -322, -147, null]}, "c": {"300 K": [-366, -180, -54, null], "600 K": [-459, -265, -100, null], "900 K": [-511, -315, -134, null]}}, "conductivity_over_relaxation_time_1e18_per_ohm_m_s": {"300 K": [0.072, 0.7, 5.9, null], "600 K": [0.065, 0.64, 5.5, null], "900 K": [0.058, 0.57, 5.0, null]}, "conductivity_over_relaxation_time_by_axis_1e18_per_ohm_m_s": {"a": {"300 K": [0.076, 0.74, 6.2, null], "600 K": [0.069, 0.67, 5.8, null], "900 K": [0.061, 0.6, 5.3, null]}, "c": {"300 K": [0.063, 0.62, 5.2, null], "600 K": [0.058, 0.57, 4.9, null], "900 K": [0.051, 0.5, 4.3, null]}}, "undoped_seebeck_coefficient_microvolt_per_K": {"900 K": -371}, "undoped_seebeck_coefficient_with_scattering_by_density_of_states_microvolt_per_K": {"900 K": -825}, "undoped_seebeck_coefficient_by_axis_microvolt_per_K": {"a": {"900 K": -201}, "c": {"900 K": -1032}}, "undoped_conductivity_over_relaxation_time_1e18_per_ohm_m_s": {"900 K": 0.00018}, "undoped_conductivity_over_relaxation_time_by_axis_1e18_per_ohm_m_s": {"a": {"900 K": 0.00022}, "c": {"900 K": 0.00011}}, "undoped_carriers_of_each_sign_per_cm3": {"900 K": 2200000000000000.0}, "fermi_level_above_the_conduction_band_bottom_eV": {"300 K": [-0.04, 0.03, 0.19, null], "600 K": [-0.15, -0.02, 0.17, null], "900 K": [-0.28, -0.09, 0.14, null]}, "conductivity_mass_in_electron_masses": {"300 K": [0.39, 0.4, 0.48, null], "600 K": [0.43, 0.44, 0.51, null], "900 K": [0.49, 0.5, 0.57, null]}, "seebeck_mass_in_electron_masses": {"300 K": [0.37, 0.37, 0.39, null], "600 K": [0.38, 0.38, 0.4, null], "900 K": [0.4, 0.4, 0.41, null]}, "highest_power_factor_over_relaxation_time_1e10_W_per_m_K2_s": {"300 K": 2.4, "600 K": 6.2, "900 K": 10}, "doping_at_that_power_factor_per_cm3": {"300 K": 2e+19, "600 K": 5e+19, "900 K": 9e+19}, "seebeck_coefficient_at_that_power_factor_microvolt_per_K": {"300 K": -137, "600 K": -144, "900 K": -151}, "gap_of_these_bands_eV": 1.64}, "structure": {"cell": {"a": 4.389, "c": 9.609}, "sites": [["Ag", "2c", 0.5, 0, 0], ["Ba", "1a", 0, 0, 0.3124], ["Ba", "1b", 0.5, 0.5, 0.6223], ["Te", "1a", 0, 0, 0.8064], ["S", "1b", 0.5, 0.5, 0.1673], ["F", "2c", 0.5, 0, 0.4706]], "relaxed_in": "r²SCAN", "starting_structure": "a calculated one from the Open Quantum Materials Database"}, "ground_state": {"method": "r²SCAN", "program": "dft", "energy_above_hull_meV_per_atom": 12, "magnetic_order": "none"}, "notes_on_the_results": {"notes": ["The bands have a gap of 1.64 eV, against a gap of 1.79 eV without spin–orbit coupling.", "Within 0.3 eV of their bottom, the conduction bands have minima at Γ (one valley).", "The sums count the calculated bands' states within 1.2 eV of the band edges, with BoltzTraP2's limit on the Fermi function's argument (fd._FD_XMAX) set to 60. For the second set, our script finds the mean squared velocity at each energy in bins of 0.005 meV, on up to eight randomly shifted k-meshes.", "BoltzTraP2 interpolated the bands from 407 k-points that symmetry leaves distinct, and misses further points near the edges by about 1 meV. The crystal's lattice planes lie up to 9.6 Å apart, so each k-point near a band edge was put on a line of 16 across the zone, at right angles to those planes. As a check, the sums were repeated with lines of half as many, and with a Fourier series that is smoother from one line to the next, each time with other random shifts. That changes the given tables of Seebeck coefficients and conductivities by 1% or less, with a coefficient's size taken as at least 86 μV/K and at most 500.", "The undoped values hang on the gap, and the coefficient above all on the assumption that electrons and holes have the same relaxation time. At 900 K they hold only for a perfect crystal, since a real one's defects can outnumber so few carriers. At 300 and 600 K so few carriers cross the gap that they aren't given.", "A null Seebeck coefficient at one doping is where the Fermi level would lie over 0.5 eV beyond the gap, which wasn't calculated."]}, "run_times": {"this_property": ["r²SCAN+SOC single point with band energies, 3 runs (8 atoms, 64 k-points): from 21 s (bands at 30 k-points) to 27 s (bands at 76 k-points) on 16 vCPUs (Intel Xeon), summing to 70 s.", "r²SCAN+SOC single point with band energies, 2 runs (8 atoms, 64 k-points): 94 s (bands at 134 k-points) and 3.3 min (bands at 135 k-points) on 4 vCPUs (Intel Xeon).", "BoltzTraP2, band interpolation and Boltzmann transport, 3 runs (8 atoms, 10 bands): from 19 s (407 irreducible k-points) to 23 s (223 irreducible k-points) on 4 vCPUs (AMD EPYC), summing to 63 s.", "BoltzTraP2, band interpolation and search for valleys (8 atoms, 10 bands, 144 irreducible k-points): 3 s on 4 vCPUs (AMD EPYC).", "Together these used 42 vCPU-minutes."]}}